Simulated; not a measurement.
{"formula": "Na2Zn2(C2O4)3·2H2O", "space_group": "P2_1/c", "property": "Bader charges", "method": {"name": "r²SCAN+rVV10, with Bader's analysis of the density", "program": "our DFT code", "known_error": "In our tests on over 100 crystals, our DFT code's and VASP's mean charges of an element differed by 0.01 e in the median, and by about 0.3 e at most, in perchlorates, where our DFT code's match a calculation with all the electrons."}, "notes": ["A Bader charge is not an oxidation state: in a salt it's usually smaller, and in an alloy it also counts how the atoms share the space.", "Our own script averages the atoms' charges, and gives any maximum of the density on a bond between two like atoms of a non-metal or metalloid to those atoms.", "The remaining notes are on the crystal's structure and ground state.", "The gap in r²SCAN+rVV10 is typically 20 to 30% too narrow, by our tests."], "values": {"mean_charges_e": {"Na": 0.9, "Zn": 1.43, "H": 0.65, "C": 1.75, "O": -1.27}, "mean_basin_volumes_Å3": {"Na": 8.4, "Zn": 9.0, "H": 1.6, "C": 5.1, "O": 16.1}}, "structure": {"cell": {"a": 5.868, "b": 15.463, "c": 6.774, "beta": 99.73}, "sites": [["Na", "4e", 0.0292, 0.1852, 0.1883], ["Zn", "4e", 0.2339, 0.0993, 0.789], ["H", "4e", 0.3295, 0.0257, 0.1425], ["H", "4e", 0.4551, 0.1185, 0.1523], ["C", "4e", 0.0063, 0.5374, 0.0761], ["C", "4e", 0.2953, 0.6506, 0.7121], ["C", "4e", 0.4471, 0.7332, 0.7444], ["O", "4e", 0.0813, 0.6626, 0.6694], ["O", "4e", 0.0982, 0.1057, 0.4837], ["O", "4e", 0.1187, 0.5251, 0.2486], ["O", "4e", 0.3144, 0.0856, 0.0932], ["O", "4e", 0.343, 0.2241, 0.7708], ["O", "4e", 0.3537, 0.698, 0.2831], ["O", "4e", 0.4016, 0.5797, 0.7308]], "relaxed_in": "r²SCAN+rVV10", "starting_structure": "a calculated one from the Materials Project"}, "ground_state": {"method": "r²SCAN+rVV10", "program": "our DFT code", "energy_above_hull_meV_per_atom": 71, "magnetic_order": "none"}, "notes_on_the_results": {"notes": ["The basins leave out 2% of the cell, where the density is under 0.001 electrons per bohr³."]}, "run_times": {"this_property": ["Our DFT code, r²SCAN+rVV10 single point with Bader charges (56 atoms, 72 k-points): 39 s on 16 vCPUs (AMD EPYC)."]}}